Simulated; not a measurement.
{"formula": "Tl2Sn3I8", "space_group": "C2/m", "property": "orbital make-up of the electronic states", "method": {"name": "r²SCAN+rVV10, with Löwdin's projections of the states", "program": "our DFT code", "known_error": "In our tests on 61 crystals, our DFT code and VASP agreed within 0.05 eV on a centre and 1 point on a share nine times in ten, but another choice of orbitals often changes a share by 10 to 60% of itself, and typically moves a centre by 0.1 eV, or by 0.3 for an early metal's d and 0.7 for a metal's p."}, "notes": ["Our DFT code projects the states on free atoms' orbitals, made orthogonal by Löwdin's method, and our own script averages over energy, so counts and shares are approximate.", "A shell's centre is the mean energy of the middle 80% of its filled states, over all its element's atoms, and its marks are the means around their 10% and 90% points. Its count includes its share of the bonds, so a formally empty shell has one too.", "Energies are from the valence-band top, and states are counted down to −17 eV. A shell may have gaps between its marks, so its centre is a mean and needn't be a level. Weight in a distant band can pull a mark far out, and the centre too.", "The shares of the highest filled and the lowest empty state are means over any states that are degenerate with them. Those within 0.3 eV can differ, since a flatter band nearby can outweigh that state.", "The rest of the states lies in shells that aren't named, such as most elements' outer s, or in no orbital, as between the atoms.", "These states are calculated without spin–orbit coupling, which would split I 5p, Sn 5p and Tl 6p.", "The remaining notes are on the crystal's structure and ground state.", "Without spin–orbit coupling, the gap in r²SCAN+rVV10 of a halide of Tl or Pb is typically about 10% too narrow.", "With spin–orbit coupling a gap in r²SCAN+rVV10 is usually too narrow, so it needn't be nearer the real one than the gap without."], "structure": {"cell": {"a": 16.969, "b": 8.901, "c": 7.901, "beta": 107.09}, "sites": [["Tl", "4i", 0.2499, 0, 0.8277], ["Sn", "2a", 0, 0, 0], ["Sn", "4h", 0, 0.2559, 0.5], ["I", "4i", 0.1201, 0, 0.3926], ["I", "4i", 0.3861, 0, 0.5703], ["I", "8j", 0.1098, 0.2537, 0.9019]], "relaxed_in": "r²SCAN+rVV10", "starting_structure": "a calculated one from the Alexandria database"}, "values": {"filled_shells": {"Tl 6s": {"electrons_per_atom": 2.0, "centre_eV": -4.51, "lower_mark_eV": -5.5, "upper_mark_eV": -1.1}, "Tl 6p": {"electrons_per_atom": 0.9, "centre_eV": null, "lower_mark_eV": null, "upper_mark_eV": -1.2}, "Sn 5s": {"electrons_per_atom": 2.0, "centre_eV": -5.46, "lower_mark_eV": -7.8, "upper_mark_eV": -0.4}, "Sn 5p": {"electrons_per_atom": 1.7, "centre_eV": null, "lower_mark_eV": null, "upper_mark_eV": -2.1}, "I 5p": {"electrons_per_atom": 5.2, "centre_eV": -2.04, "lower_mark_eV": -4.0, "upper_mark_eV": -0.8}}, "shares_within_0.3_eV_of_the_valence_band_top_percent": {"I 5p": 71, "Sn 5s": 22, "Tl 6s": 4, "Tl 6p": 1, "Sn 5p": 1, "the rest": 1}, "shares_within_0.3_eV_of_the_conduction_band_bottom_percent": {"Sn 5p": 52, "Tl 6p": 27, "I 5p": 9, "the rest": 12}, "shares_of_the_highest_filled_state_percent": {"I 5p": 69, "Sn 5s": 19, "Tl 6s": 10, "the rest": 1}, "shares_of_the_lowest_empty_state_percent": {"Sn 5p": 54, "Tl 6p": 26, "I 5p": 6, "the rest": 14}}, "ground_state": {"method": "r²SCAN+rVV10", "program": "our DFT code", "energy_above_hull_meV_per_atom": 42, "magnetic_order": "none"}, "notes_on_the_results": {"notes": ["Part of Tl 6p lies far down, among the s bands, which pull its lower mark down to −12.4 eV, and can pull its centre too, which comes out at −3.95 eV, so neither is given as a value.", "Part of Sn 5p lies far down, among the s bands, which pull its lower mark down to −11.4 eV, and can pull its centre too, which comes out at −3.71 eV, so neither is given as a value."]}, "run_times": {"this_property": ["Our DFT code, r²SCAN+rVV10 single point with density of states (13 atoms, 4×4×4 k-mesh, 392-point k-mesh for the density of states): 66 s on 16 vCPUs (Intel Xeon)."]}}